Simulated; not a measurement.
{"formula": "Al(OH)3", "space_group": "P2_1/c", "property": "lattice thermal conductivity", "of": {"temperature_K": 300}, "method": {"name": "the phonons' Boltzmann equation with three-phonon, four-phonon and isotope scattering, and wave-like tunnelling between branches, on forces from r²SCAN+rVV10", "program": "The DFT code, phono3py 4.13 and FourPhonon 1.3, with our own scripts for the force constants", "known_error": "Our test against measurement left out runs that failed such a check."}, "notes": ["An element's sites are numbered in the order in which the structure lists them.", "Wavevectors q are in the reciprocal axes of the conventional cell.", "The remaining notes are on the crystal's structure and ground state.", "A real form can lie above another if it is made at high pressure or temperature. DFT can also misrank two forms, as r²SCAN puts rutile above anatase, and hcp Co above bcc.", "The gap in r²SCAN+rVV10 is typically 20 to 30% too narrow, by our tests."], "caution": "Some of these results are doubtful; see the notes after them.", "values": {"conductivity_W_per_m_K": null}, "structure": {"cell": {"a": 8.594, "b": 5.033, "c": 12.424, "beta": 129.73}, "sites": [["Al", "4e", 0.163, 0.0254, 0.4978], ["Al", "4e", 0.33, 0.5327, 0.4979], ["O", "4e", 0.0929, 0.7177, 0.393], ["O", "4e", 0.1061, 0.6361, 0.1061], ["O", "4e", 0.21, 0.2188, 0.3873], ["O", "4e", 0.2734, 0.152, 0.1047], ["O", "4e", 0.4117, 0.6329, 0.3916], ["O", "4e", 0.4275, 0.6439, 0.1038], ["H", "4e", -0.0036, 0.7209, 0.2908], ["H", "4e", 0.1759, 0.0531, 0.1043], ["H", "4e", 0.2038, 0.611, 0.2072], ["H", "4e", 0.2993, 0.1403, 0.3742], ["H", "4e", 0.4365, 0.6817, 0.8853], ["H", "4e", 0.4857, 0.1593, 0.2941]], "relaxed_in": "r²SCAN+rVV10", "starting_structure": "a measured one from the Crystallography Open Database"}, "ground_state": {"method": "r²SCAN+rVV10", "program": "dft", "energy_above_hull_meV_per_atom": 12, "magnetic_order": "none"}, "notes_on_the_results": {"notes": ["The conductivity isn't settled, since the mesh of phonons is too coarse for it.", "The solution itself came to 11.4 W/(m K), as a mean over directions. That and the figures below may be far off, and count as no values. The force constants were fitted to the forces in 70 randomly displaced supercells, with Born charges found by perturbation theory with r²SCAN.", "By direction, the solution came to 13.1 W/(m K) along a, 15.3 along b and 7.93 along c, and its principal values are 5.61, 13.2 and 15.3. The lowest lies 6° from the normal to a and b. Across weak bonds the value is the least sure: in three layered crystals, other random supercells moved it by 11 to 24%, and the ratio of the best direction to the worst by up to 37%.", "The heat capacity is 2.76 MJ/(m³ K). In displacements as large as classical thermal motion's, the cubic forces are 15% of the harmonic ones. The strongest bonds set that figure, which says little of a loosely held atom. Over all the modes, most of which carry little heat, the phonons' widths are on average 3.3% of their frequencies, and would be 1.3% without four-phonon scattering. Four-phonon collisions make 29% of the scattering of those that carry the heat.", "Half of the heat is carried by phonons below 90 cm⁻¹, and nine tenths below 224, in a spectrum that reaches 3741 and whose widest gap runs from 1130 to 3407. Half is carried by free paths of over 25 nm, in modes that hold 1.7% of the heat capacity. Half is carried by phonons that are faster than 4.1 km/s, and half by those that live longer than 5.6 ps. These medians follow whichever modes still carry the heat, so more scattering can raise them. Those figures are of the mean over directions. In the worst one, half of the heat is carried by modes that hold 0.30% of the heat capacity, and the carriers' velocities have a median component that way of 3.7 km/s, and their lifetimes a median of 5.7 ps. In the best, those are 0.76%, 4.0 km/s and 6.6 ps.", "By frequency, in steps of 50 cm⁻¹ from zero, the shares of the heat are 14, 42, 20, 12, 5, 2 and 3%, with 2% above 350. By branch, counted from the lowest at each wavevector, the first 6 carry 21, 12, 13, 11, 13 and 4%, and the other 162 together 27%.", "These are the 8 modes with the largest shares of the heat on this mesh of 63 wavevectors, each with its number of equivalent wavevectors, its frequency, speed and lifetime, and their joint share: branch 3 at q = (0, 1/7, 1/3), ×4, 75 cm⁻¹, 6.5 km/s, 9.9 ps, 4.0%; branch 1 at q = (1/3, 1/7, −1/3), ×4, 43 cm⁻¹, 3.6 km/s, 24 ps, 3.4%; branch 1 at q = (1/3, 0, −1/3), ×2, 32 cm⁻¹, 3.4 km/s, 40 ps, 3.2%; branch 1 at q = (0, 1/7, 0), ×2, 21 cm⁻¹, 2.7 km/s, 100 ps, 3.2%; branch 1 at q = (0, 1/7, 1/3), ×4, 51 cm⁻¹, 4.5 km/s, 14 ps, 2.8%; branch 4 at q = (0, 1/7, 0), ×2, 73 cm⁻¹, 7.4 km/s, 11 ps, 2.5%; branch 2 at q = (0, 1/7, 0), ×2, 47 cm⁻¹, 5.0 km/s, 23 ps, 2.4%; branch 4 at q = (0, 1/7, 1/3), ×4, 83 cm⁻¹, 6.3 km/s, 9.0 ps, 2.4%. The modes nearest Γ also stand for the longer waves that the mesh misses, so their shares, and those of the lowest frequencies, depend on the mesh. The four-phonon rates are sampled at random, so the lifetime and share of a mode that is scattered mostly that way can be far off.", "It would be 40% higher without four-phonon scattering, the same with one isotope of each element, and the same by relaxation times. Tunnelling between modes gives 9% of it, or 1.0 W/(m K), which is left out of the shares of the heat above. Our own correction for the longest sound waves, which phono3py's mesh samples poorly, gives 14% of the conductivity. In grains of 100 nm, whose walls scatter every phonon, it is 8.45 W/(m K), or 74% as much. That includes 1.0 W/(m K) of tunnelling, which was calculated again with the walls' scattering added to the modes' widths. Of the heat in those grains, tunnelling aside, half is carried below 107 cm⁻¹ and nine tenths below 243, and the lowest three branches carry 37%. With tunnelling, the conductivity within such a grain is 10.1 W/(m K) along a, 11.1 along b and 6.14 along c. Tunnelling isn't calculated again for the mean values without four-phonon scattering and with one isotope of each element, but is held at 1.0 W/(m K).", "By the fitted force constants, the lowest optical mode at Γ is 42 cm⁻¹, moving the atoms mostly along a, with 62% of its kinetic energy on O (11% on O1 and 10% on O2) and 36% on Al (18% on Al1 and 18% on Al2); and the lowest mode of the waves that double the cell, at q = (0, 0, 1/2), is 30 cm⁻¹, moving the atoms mostly along a, with 62% of its kinetic energy on O (11% on O1 and 10% on O5) and 35% on Al (18% on Al2 and 18% on Al1). Under 40 cm⁻¹ the fit can be off by tens of cm⁻¹, and can hide a weak instability. A mode can be low because its atoms are heavy, so these shares needn't show which atom is held most loosely.", "The crystal is taken as perfectly ordered, and any mixing of its elements on one kind of site, as in a solid solution, would usually lower the conductivity, and greatly if their masses differ widely. The widths and the four-phonon share may be too high, and the conductivity too low, since the crystal has stiff bonds, with phonons up to 3741 cm⁻¹, and where such bonds swing, as in a molecular ion, this method can overstate four-phonon scattering. Hydrogen's zero-point motion is large, and its effect on the force constants is left out. In our test, r²SCAN gave LiH 1.5 times its measured conductivity, and NaH 3 times a pressed pellet's.", "In its harmonic spectrum, by frozen waves, a mode at Γ or on the zone's boundary is too soft, beside the calculation's noise, to be sure of its frequency or that it's real.", "The remaining notes are on the crystal's structure and ground state.", "The crystal lies 12 meV per atom above another structure of this formula, one from the Materials Project in space group P2_12_12_1."]}, "run_times": {"this_property": ["Drawing of randomly displaced supercells: 11 s on 4 vCPUs (AMD EPYC).", "r²SCAN+rVV10 single point, 74 runs: from 9 s (168 atoms, 3 k-points) to 61 s (280 atoms, 6 k-points) on 16 vCPUs (Intel Xeon), summing to 32 min.", "r²SCAN DFPT permittivity and Born charges with their ground state (56 atoms, 24 k-points, further k-points of its own for the field's response): 32 s on 16 vCPUs (Intel Xeon).", "phono3py and FourPhonon, phonon Boltzmann transport with three-phonon scattering and randomly sampled four-phonon processes, after a fit of force constants to given forces (56 atoms, 63 three-phonon q-points): 23 min on 32 vCPUs (Intel Xeon).", "Together these used 21 vCPU-hours."]}}